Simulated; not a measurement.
{"material": "amorphous SiO₂/largely crystalline HfO₂ with an oxide layer of Hg, at 3.6×10¹⁴ cations/cm²", "family": "thinner and thicker dipole layers between amorphous silica and largely crystalline hafnia", "design": {"dopant": "Hg", "codopant": null, "share": 50, "cations": 4}, "added_cations_1e14_per_cm2": {"Hg": 3.63}, "method": "Learned potentials made this structure. NEP89 quenched the two films, and PET-MAD relaxed them, and then, with every mass set to 25 u, melted the middle of the stack at 5000 K, held it at 3200 K for 4.5 ps, cooled it to 1400 K in 9 ps and then to 100 K, and relaxed it. r²SCAN at 500 eV (PAW, Γ point, dipole correction) then relaxed it for up to 12 steps, towards 0.12 eV/Å. Atoms tagged 0 stayed where the potentials put them, and those tagged 2 moved as one body. The undoped stacks' and crystalline oxides' values were calculated beforehand in the DFT code, with the same PAW files. A threshold shift is the vacuum step of a blank, which is the same stack with a layer of HfO₂, less this stack's. The blank's layer has as many cations as this one. What HSE06 adds to the blank is taken from a blank with eight. No cell was tested for whether bonds still join the silica to the hafnia.", "check_against_measurements": "At this dose the method failed its check. With La, Al and Y, mean shifts from the blank were 0.165 V off, where predicting no shift gives 0.166, though the three came out in the measured order. From the stack with no layer, which wasn't the check's zero, they were 0.05 V off. The measured values were interpolated or scaled from other doses, and the other elements and quantities are unchecked at this one. No measured shift was compared for Hg.", "limits": "There is no silicon channel, gate metal or fixed charge, and the layer was put at the interface by hand. The potentials have no explicit long-range electrostatics. PET-MAD's energies favour large dipoles more than r²SCAN's do, so it probably exaggerates differences between layers. The slab's free faces can set its gap. The melt's height is fixed by an assumed volume for each oxide, which the added thickness mostly repeats.", "note": "This is one small glass. Its step scatters from glass to glass by 0.6 to 1.2 V, depending on the layer, so only the mean of many is a prediction. A state's shares are as the DFT code divides it among the atoms, and another division would give other shares.", "zero_of_the_shifts": "The blank only adds HfO₂ to HfO₂, which should shift nothing, yet its vacuum step lies 0.21 ± 0.05 V from that of the stack with no layer, for an unknown cause. So the zero of these shifts is unsure by about that much, and those from the blank were mostly more negative than the measured ones.", "threshold_shift_of_all_cells_V": {"mean": -0.625, "standard_error": 0.087, "cells": 96, "mean_from_the_stack_with_no_layer": -0.365}, "left_out_of_the_mean_because": "the gap was under 0.2 eV", "r2SCAN": {"vacuum_step_hafnia_less_silica_eV": -1.159, "slab_gap_eV": 0.025, "highest_filled_state_shares": {"O": 0.95, "Si": 0.0, "Hf": 0.05, "Hg": 0.0}, "lowest_empty_state_shares": {"O": 0.95, "Si": 0.0, "Hf": 0.04, "Hg": 0.0}, "threshold_shift_V": 0.833, "largest_force_left_eV_per_angstrom": 0.218, "dopants": {"Hg": {"effective_coordination_number": 2.6, "oxygen_bond_angstrom": 2.226, "share_of_its_oxygens_on_Si": 0.78, "share_of_its_oxygens_on_Hf": 0.56}}, "Si_O_Si_bridges": 44, "oxygens_on_one_Si": 9, "O_O_bonds": 0}, "structure_from_the_learned_potentials": {"cell_angstrom": [10.5, 10.5, 28.0], "elements": "O Si O O O O Si O O O Si O O O Si O O Si O Si O Si O O O Si O Si Si O Si Si O O O O Si O O O O O Si O O O O O Si Si Si Si O O O O O O O O Si O O Si Si Si O O Si O Si O Hf O O O Hf Hf Hf O O O Hf Hf O O O Hf Hf O O Hf O O O O Hf O O Hf Hf Hf O O O O O O Hf O Hf O O O O O Hf O Hf Hf O Hf O Hf O O O O O O Hf O Hf O O O O O Hf Hf O O O O O Hg Hg O Hg Hg O O", "tags": "10101111011001011011101010001011110111000010000100101010010000010110110022222221112212211212111112211222112221112121212121212121221122121211121111111111", "positions_angstrom": [[3.779, 4.077, 16.87], [9.276, 6.598, 9.059], [1.554, 9.982, 10.691], [2.996, 5.014, 5.342], [9.763, 0.389, 12.659], [7.935, 8.946, 13.014], [9.988, 6.208, 14.451], [10.206, 8.57, 11.707], [1.563, 6.036, 7.073], [8.628, 6.595, 10.528], [1.311, 8.822, 11.846], [9.256, 2.443, 7.627], [2.486, 1.594, 9.066], [7.31, 4.757, 11.716], [8.118, 1.306, 7.516], [8.189, 10.083, 10.706], [4.183, 6.205, 11.744], [5.619, 5.34, 8.613], [3.722, 0.808, 11.288], [2.791, 0.321, 10.082], [8.591, 2.142, 11.099], [3.418, 9.474, 7.596], [4.505, 1.282, 13.663], [8.483, 7.932, 8.541], [1.739, 2.094, 14.675], [4.455, 5.193, 6.045], [5.246, 6.572, 5.683], [1.819, 4.564, 6.409], [6.416, 8.402, 13.194], [4.248, 5.209, 7.703], [4.949, 0.535, 12.298], [0.74, 3.809, 10.566], [2.579, 5.617, 13.558], [9.921, 4.572, 11.079], [0.328, 7.123, 9.005], [6.337, 6.915, 12.514], [9.018, 9.579, 12.018], [2.03, 4.68, 11.075], [0.644, 3.569, 8.914], [4.739, 2.2, 7.759], [10.146, 8.079, 6.631], [4.772, 8.794, 7.02], [8.736, 5.483, 11.671], [6.522, 4.073, 8.094], [7.016, 1.912, 6.482], [3.622, 9.763, 9.199], [6.17, 6.789, 8.141], [5.368, 9.474, 12.524], [5.922, 2.996, 7.003], [5.887, 7.631, 6.767], [7.53, 1.049, 10.515], [8.675, 8.676, 7.115], [1.929, 9.333, 13.237], [8.685, 10.321, 7.164], [0.643, 2.454, 11.526], [0.257, 4.085, 6.306], [2.465, 3.141, 6.931], [9.026, 5.94, 13.174], [2.119, 8.528, 7.449], [7.323, 1.287, 8.93], [10.026, 3.853, 7.76], [3.101, 0.407, 6.863], [5.366, 3.873, 5.743], [5.71, 5.505, 11.766], [0.922, 7.451, 7.512], [9.742, 1.946, 12.248], [6.246, 1.232, 11.518], [9.201, 5.213, 8.16], [2.63, 5.988, 11.938], [5.556, 5.213, 10.16], [3.167, 1.871, 7.611], [7.318, 8.254, 6.277], [9.677, 2.382, 21.128], [8.322, 9.386, 22.589], [3.071, 5.882, 22.599], [8.322, 5.882, 22.59], [9.69, 5.881, 21.122], [7.02, 4.129, 22.228], [9.69, 9.383, 21.12], [4.125, 5.872, 19.122], [3.659, 9.206, 15.341], [3.056, 1.26, 17.25], [1.775, 7.632, 22.229], [7.027, 7.632, 22.22], [1.083, 3.706, 17.012], [8.263, 0.646, 20.638], [5.872, 2.384, 22.657], [8.179, 3.879, 18.514], [5.491, 9.118, 16.585], [3.014, 4.124, 20.648], [6.906, 2.073, 18.204], [1.767, 0.634, 22.236], [1.367, 10.238, 15.989], [2.045, 9.211, 18.603], [7.21, 9.83, 17.344], [1.648, 5.598, 18.635], [10.429, 2.824, 15.639], [0.619, 2.382, 22.658], [5.542, 4.13, 20.844], [3.225, 0.703, 15.364], [2.523, 3.611, 18.55], [4.437, 5.882, 21.126], [0.294, 4.13, 20.845], [5.882, 5.887, 22.648], [9.101, 6.554, 15.802], [9.916, 9.899, 18.863], [3.026, 7.634, 20.644], [5.541, 0.636, 20.844], [4.425, 2.384, 21.135], [6.798, 5.155, 17.793], [1.134, 0.368, 18.069], [4.826, 9.705, 18.568], [5.883, 9.381, 22.65], [9.225, 2.71, 13.636], [5.552, 7.634, 20.832], [9.35, 2.353, 19.082], [7.02, 0.635, 22.227], [9.476, 5.501, 18.81], [4.437, 9.384, 21.128], [8.487, 0.626, 18.216], [3.063, 2.385, 22.617], [2.658, 7.381, 18.466], [8.264, 4.123, 20.64], [4.955, 5.473, 17.455], [0.63, 5.886, 22.653], [9.885, 1.226, 16.786], [3.071, 9.385, 22.6], [1.456, 2.073, 19.037], [0.293, 0.636, 20.845], [3.012, 0.646, 20.649], [1.744, 8.524, 15.149], [0.255, 4.873, 14.94], [1.769, 4.129, 22.235], [8.314, 2.384, 22.608], [0.395, 7.462, 14.129], [0.304, 7.633, 20.835], [4.294, 2.648, 19.094], [8.277, 7.634, 20.635], [5.068, 1.125, 18.111], [0.143, 5.51, 17.195], [4.34, 7.388, 17.109], [0.629, 9.38, 22.651], [1.427, 7.19, 16.703], [9.041, 3.895, 16.677], [5.26, 4.193, 12.849], [4.549, 5.828, 14.587], [7.068, 3.148, 13.378], [5.19, 0.588, 16.152], [7.08, 5.997, 15.43], [3.002, 3.375, 13.569], [6.212, 8.314, 14.803], [1.896, 7.338, 11.484]]}, "structure_after_r2SCAN": {"cell_angstrom": [10.5, 10.5, 28.0], "elements": "O Si O O O O Si O O O Si O O O Si O O Si O Si O Si O O O Si O Si Si O Si Si O O O O Si O O O O O Si O O O O O Si Si Si Si O O O O O O O O Si O O Si Si Si O O Si O Si O Hf O O O Hf Hf Hf O O O Hf Hf O O O Hf Hf O O Hf O O O O Hf O O Hf Hf Hf O O O O O O Hf O Hf O O O O O Hf O Hf Hf O Hf O Hf O O O O O O Hf O Hf O O O O O Hf Hf O O O O O Hg Hg O Hg Hg O O", "tags": "10101111011001011011101010001011110111000010000100101010010000010110110022222221112212211212111112211222112221112121212121212121221122121211121111111111", "positions_angstrom": [[3.416, 3.801, 16.698], [9.276, 6.598, 9.059], [1.554, 9.978, 10.673], [2.996, 5.014, 5.342], [9.804, 0.294, 12.593], [7.954, 8.886, 12.999], [9.809, 6.004, 14.389], [10.209, 8.499, 11.608], [1.563, 6.036, 7.073], [8.678, 6.603, 10.544], [1.308, 8.768, 11.756], [9.256, 2.443, 7.627], [2.486, 1.594, 9.066], [7.302, 4.636, 11.376], [8.118, 1.306, 7.516], [8.173, 10.029, 10.676], [4.194, 6.11, 12.0], [5.619, 5.34, 8.613], [3.743, 0.786, 11.263], [2.795, 0.324, 10.072], [8.614, 2.072, 11.068], [3.418, 9.474, 7.596], [4.404, 1.002, 13.687], [8.483, 7.932, 8.541], [1.499, 1.861, 14.713], [4.455, 5.193, 6.045], [5.246, 6.572, 5.683], [1.819, 4.564, 6.409], [6.431, 8.31, 13.073], [4.248, 5.209, 7.703], [4.938, 0.439, 12.28], [0.766, 3.772, 10.546], [2.346, 5.608, 13.505], [9.974, 4.55, 11.103], [0.328, 7.123, 9.005], [6.442, 6.837, 12.362], [9.02, 9.497, 11.961], [2.071, 4.648, 10.991], [0.644, 3.569, 8.914], [4.739, 2.2, 7.759], [10.146, 8.079, 6.631], [4.772, 8.794, 7.02], [8.692, 5.388, 11.574], [6.522, 4.073, 8.094], [7.016, 1.912, 6.482], [3.622, 9.763, 9.199], [6.17, 6.789, 8.141], [5.386, 9.363, 12.388], [5.922, 2.996, 7.003], [5.887, 7.631, 6.767], [7.513, 1.0, 10.51], [8.675, 8.676, 7.115], [1.85, 9.203, 13.211], [8.685, 10.321, 7.164], [0.664, 2.414, 11.507], [0.257, 4.085, 6.306], [2.465, 3.141, 6.931], [8.809, 5.654, 13.166], [2.119, 8.528, 7.449], [7.323, 1.287, 8.93], [10.026, 3.853, 7.76], [3.101, 0.407, 6.863], [5.366, 3.873, 5.743], [5.756, 5.43, 11.709], [0.922, 7.451, 7.512], [9.774, 1.847, 12.185], [6.257, 1.173, 11.553], [9.201, 5.213, 8.16], [2.61, 5.929, 11.876], [5.335, 5.293, 10.142], [3.167, 1.871, 7.611], [7.318, 8.254, 6.277], [9.43, 2.056, 20.962], [8.075, 9.06, 22.422], [2.825, 5.556, 22.432], [8.075, 5.556, 22.423], [9.443, 5.555, 20.955], [6.774, 3.804, 22.061], [9.443, 9.057, 20.953], [3.862, 5.463, 18.92], [3.459, 8.927, 15.276], [2.822, 0.838, 17.157], [1.528, 7.306, 22.062], [6.78, 7.307, 22.053], [0.747, 3.398, 17.006], [8.017, 0.32, 20.472], [5.625, 2.058, 22.49], [7.91, 3.567, 18.376], [5.232, 8.772, 16.402], [2.767, 3.799, 20.481], [6.688, 1.765, 18.216], [1.52, 0.308, 22.069], [1.101, 9.93, 15.846], [1.787, 8.884, 18.472], [6.801, 9.574, 17.43], [1.38, 5.343, 18.556], [10.1, 2.476, 15.62], [0.373, 2.056, 22.491], [5.296, 3.804, 20.677], [3.057, 0.439, 15.181], [2.298, 3.404, 18.407], [4.191, 5.557, 20.959], [0.047, 3.804, 20.679], [5.635, 5.562, 22.482], [8.966, 6.368, 15.765], [9.668, 9.539, 18.715], [2.779, 7.308, 20.477], [5.295, 0.31, 20.677], [4.179, 2.058, 20.968], [6.478, 4.755, 17.715], [0.895, -0.021, 17.859], [4.461, 9.313, 18.582], [5.636, 9.055, 22.483], [9.223, 2.557, 13.593], [5.306, 7.308, 20.665], [9.211, 2.038, 18.904], [6.774, 0.309, 22.06], [9.193, 5.198, 18.688], [4.19, 9.058, 20.961], [8.222, 0.278, 18.173], [2.816, 2.059, 22.45], [2.463, 7.07, 18.329], [8.018, 3.797, 20.473], [4.696, 5.144, 17.219], [0.384, 5.56, 22.486], [9.565, 0.866, 16.667], [2.824, 9.059, 22.433], [1.238, 1.729, 18.91], [0.047, 0.311, 20.678], [2.766, 0.32, 20.482], [1.544, 8.235, 15.028], [0.075, 4.674, 14.926], [1.522, 3.804, 22.068], [8.067, 2.058, 22.441], [0.176, 7.255, 13.977], [0.058, 7.307, 20.668], [4.016, 2.303, 18.924], [8.03, 7.309, 20.468], [4.843, 0.715, 18.077], [-0.1, 5.268, 17.108], [4.145, 7.096, 17.011], [0.383, 9.054, 22.484], [1.249, 6.891, 16.583], [8.726, 3.63, 16.512], [5.436, 4.173, 12.834], [4.495, 5.712, 14.386], [7.163, 3.155, 13.296], [4.952, 0.284, 16.122], [6.961, 5.782, 15.399], [2.174, 3.64, 14.06], [6.11, 8.188, 14.675], [1.968, 7.313, 11.385]]}, "run_times": ["melt and quench of 2 cells with the learned potential PET-MAD, 64 runs (152 atoms): 1,968 to 5,319 s each on 4 vCPUs (AMD EPYC, Intel Xeon).", "r²SCAN relaxation, 122 runs (152 atoms): 125 to 1,780 s each on 16 vCPUs (AMD EPYC, Intel Xeon).", "HSE06 single point, 4 runs (152 atoms): 335 to 426 s each on 16 vCPUs (AMD EPYC)."]}